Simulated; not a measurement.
{"material": "amorphous Si₃N₄", "defect": "Sc in place of Si", "method": "These results are calculated by density functional theory, in the hybrid HSE06 unless a key names another functional. The film is modelled by 6 periodic cells, with no surface, which were chosen from 32 for a low energy, a wide gap and few dangling bonds. First learned NEP potentials quenched them from the melt at about 20 K/ps and a chosen density, with springs against gas molecules, and the learned PET-MAD-S 1.6 annealed those. r²SCAN then aged each by keeping whichever of over 100 local disturbances lowered it, and r²SCAN+rVV10 relaxed it to zero stress. Plain r²SCAN then relaxed its atoms once more. Each site is a random Si atom of a cell. The film only relaxes about the defect, and isn't melted or annealed with it, so an impurity that was there during growth may be bonded otherwise. Our plane-wave PAW DFT code relaxed each charge at fixed volume and spin, first in r²SCAN (500 eV) from distorted starts and from the neighbouring charges' structures, and then in HSE06 (450 eV) from the best of those, at Γ. Spin–orbit coupling and zero-point motion are left out. Charged cells have Kumagai and Oba's correction, and vertical levels that of Gake et al., both in our own code, with the film's dielectric constants from perturbation theory in r²SCAN, at Γ in one to three of its cells.", "known_error": "In our tests, mostly on vacancies, H and main-group guests in oxides and nitrides, a site's thermodynamic level in HSE06 moved by 0.05 eV in VASP at the same structures (root mean square), by 0.2 in a cell four times as large, and by 0.2 with 60% more starts, which moved a mean of six sites by 0.1. Most hardly moved, and a few by 1 eV or more. Those starts moved HSE06's vertical levels by 0.4 eV, and formation energies in both HSE06 and r²SCAN by 0.2, apart from two sites in Si₃N₄. Where we compared them, HSE06's gaps of such cells lay from about 1.5 eV under measured ones (SiO₂ and AlN) to about 1 over (Nb₂O₅), so whether a level near an edge is in a real film's gap isn't settled.", "check_against_measurements": "We found no measured level of an identified defect in an amorphous nitride. In HSE06, eleven vertical levels in amorphous oxides were 0.9 eV from measured absorption, photoemission and detrapping energies (root mean square), which misses our bar of 0.6, though an absorption also has the attraction that these leave out. The error in a change was 1.2 eV, against 2.1 for predicting none. HSE06's thermodynamic levels in two silicate glasses failed against redox potentials in melts: under 80% of pairs were in order, and changes were worse than predicting none. A melt compensates each charge and these cells don't, and the errors follow the defect's charge, by about 1 eV for each unit.", "definitions": "A level is the Fermi level at which two relaxed charges are equal in energy, whatever barrier lies between them. A vertical level keeps the atoms of its first charge, and has no attraction between electron and hole. Each method's edges are its own highest filled and lowest empty levels of the same cell with nothing added. They can be tail states, and they and the film's own traps can lie on the miscoordinated atoms that a fast quench leaves. U is the level at which a charge gains an electron less that at which it loses one. It is given only at sites where every carrier is on or beside the defect, and the spin on the Sc changes in both steps with no bond between anions made or broken, so its mean needn't be the difference of the mean levels. A carrier counts as spread if under about half of it lies in a sphere of 15 atoms' volume. So small a cell can't hold a shallow, hydrogen-like state. A state with no unpaired electron is spin-restricted. Each method has its own state of each charge, which is the lowest that it found, except that one with a spread carrier has to be 0.7 eV lower to count, and one with a carrier trapped elsewhere 0.5 eV. Charges that weren't tried can be lower, as the film itself can trap further carriers. A bond is any contact within 0.45 Å of the covalent radii's sum that no third atom bridges at over 80°. Formation energies have the Fermi level at the method's own valence edge, and exchange atoms with hcp Sc and Si. They leave out what the glass itself gained, where undoing the defect shows a gain. If the Sc held all the change, its formal valence would be the charge plus 4. An atom's spin or share is that in its Voronoi cell.", "charges_tried": ["0", "−1"], "site": "4 of 6", "place_angstrom": [8.53, 1.32, 7.27], "bonds_of_the_Si_that_was_there_in_r2scan": "N at 1.69, N at 1.72, N at 1.72, N at 1.79 Å", "the_host_cells_atoms_by_number_of_bonds_in_r2scan": {"N": {"2": 3, "3": 56, "4": 5}, "Si": {"4": 46, "5": 2}}, "structure_before_relaxing_made_from_the_r2scan_host": {"lattice_angstrom": [[10.895, -0.11, -0.23], [-0.111, 10.593, 0.037], [-0.231, 0.037, 10.568]], "positions_angstrom": {"N1": [8.18, 4.23, 0.93], "N2": [6.52, 0.1, 9.46], "N3": [7.82, 9.2, 4.79], "N4": [3.16, 2.53, 0.58], "N5": [0.16, 4.86, 8.09], "N6": [5.73, 0.32, 6.84], "N7": [5.23, 3.56, 2.25], "N8": [5.9, 0.13, 4.06], "N9": [1.57, 10.33, 7.78], "N10": [7.11, 6.58, 0.59], "N11": [5.29, 4.15, 7.15], "N12": [2.09, 9.65, 10.44], "N13": [7.27, 9.54, 2.02], "N14": [4.32, 7.58, 6.56], "N15": [3.23, 3.65, 5.17], "N16": [2.48, 4.24, 2.72], "N17": [7.47, 2.34, 8.16], "N18": [1.25, 0.19, 2.22], "N19": [9.86, 2.35, 6.88], "N20": [9.54, 6.27, 9.98], "N21": [8.59, 1.46, 0.4], "N22": [4.88, 6.47, 9.06], "N23": [1.02, 7.09, 6.51], "N24": [9.58, 3.28, 4.01], "N25": [4.81, 5.26, 4.49], "N26": [6.9, 1.74, 2.34], "N27": [1.92, 1.7, 6.45], "N28": [6.91, 8.38, 7.76], "N29": [8.71, 10.39, 7.96], "N30": [4.51, 9.2, 8.72], "N31": [4.66, 8.19, 0.63], "N32": [4.71, 6.1, 1.79], "N33": [8.92, 7.16, 2.11], "N34": [7.29, 5.13, 8.63], "N35": [2.18, 9.92, 4.8], "N36": [9.76, 3.53, 9.56], "N37": [10.87, 2.75, 1.55], "N38": [7.17, 5.26, 3.31], "N39": [8.37, 8.78, 10.25], "N40": [5.85, 2.62, 10.38], "N41": [7.79, 4.11, 5.99], "N42": [1.22, 1.8, 4.05], "N43": [1.27, 2.48, 8.97], "N44": [5.33, 8.03, 3.6], "N45": [9.33, 7.93, 6.5], "N46": [3.6, 4.05, 9.38], "N47": [-0.28, 8.82, 8.97], "N48": [2.66, 8.55, 2.48], "N49": [1.31, 4.8, 0.21], "N50": [10.42, 10.21, 5.78], "N51": [2.99, 6.85, 4.39], "N52": [9.47, 0.51, 3.03], "N53": [5.72, 2.46, 4.88], "N54": [2.82, 5.52, 7.28], "N55": [0.02, 5.5, 2.73], "N56": [2.38, 7.81, 8.79], "N57": [3.78, 1.49, 3.0], "N58": [8.13, 1.24, 5.53], "N59": [3.88, 1.31, 8.79], "N60": [9.49, 5.95, 4.81], "N61": [0.95, 4.51, 5.32], "N62": [0.29, 7.95, 4.06], "N63": [0.25, 8.2, 1.18], "N64": [6.75, 6.78, 5.57], "Si65": [7.53, 9.54, 8.91], "Si66": [2.08, 3.61, 10.06], "Si67": [6.29, 0.96, 5.51], "Si68": [5.5, 5.11, 2.94], "Si69": [5.27, 7.87, 7.98], "Si70": [10.62, 7.15, 2.35], "Si71": [8.03, 5.71, 1.96], "Si72": [4.94, 7.01, 5.02], "Si73": [5.34, 6.65, 0.23], "Si74": [1.35, 0.1, 6.06], "Si75": [7.65, 8.09, 6.18], "Si76": [7.79, 5.53, 4.99], "Si77": [4.2, 5.05, 8.19], "Si78": [5.13, 0.16, 8.33], "Si79": [10.46, 7.28, 5.35], "Si80": [6.63, 3.06, 1.33], "Si81": [-0.21, 3.17, 8.38], "Si82": [4.85, 3.74, 5.55], "Si83": [8.1, 0.59, 1.91], "Si84": [1.75, 2.88, 5.28], "Si85": [2.38, 0.58, 3.5], "Si86": [2.02, 8.28, 4.08], "Si87": [7.11, 1.65, 9.69], "Si88": [3.44, 8.7, 9.91], "Si89": [10.62, 5.05, 9.49], "Si90": [6.99, 3.97, 7.55], "Si91": [8.9, 2.9, 5.45], "Si92": [9.89, 9.35, 7.28], "Si93": [9.53, 2.9, 0.5], "Si94": [7.93, 5.56, 10.0], "Si95": [7.91, 8.21, 1.15], "Si96": [9.12, -0.08, 4.68], "Si97": [0.98, 4.37, 1.87], "Si98": [1.35, 9.15, 8.96], "Si99": [4.19, 7.75, 2.26], "Si100": [2.68, 7.22, 7.19], "Si101": [3.54, 2.98, 2.14], "Si102": [11.0, 1.32, 2.58], "Si103": [2.93, 5.1, 4.26], "Si104": [5.48, 1.63, 3.37], "Si105": [6.51, 9.3, 3.63], "Si106": [1.56, 9.36, 1.39], "Si107": [1.18, 5.39, 6.84], "Si108": [2.27, 1.35, 8.1], "Si109": [10.42, 4.69, 4.07], "Si110": [9.9, 7.98, 10.1], "Si111": [4.21, 2.55, 9.93], "Sc112": [8.53, 1.32, 7.27]}}, "gap_in_hse06_ev": 4.14, "gap_in_r2scan_ev": 3.26, "levels": [{"charges": "0/−1", "above_valence_edge_in_hse06_ev": 0.59, "below_conduction_edge_in_hse06_ev": 3.55, "above_valence_edge_in_r2scan_ev": 0.13, "notes_on_hse06": ["Here a carrier lies mainly on the film's atoms beyond the defect's first neighbours at charge 0, in a trap that the film has anyway or that the defect made."]}], "states_in_hse06": [{"charge": "0", "unpaired_electrons": 1, "carriers": "some trapped elsewhere in the film", "lowest_of_the_charges_tried_at_fermi_levels": "below 0.59 eV", "formation_energy_in_r2scan_ev": 1.18, "bonds_of_the_added_Sc": "N at 1.93, N at 2.03, N at 2.11, N at 2.12, N at 2.26, N at 2.73 Å", "atoms_with_most_spin": [{"atom": "N34", "spin": 0.58, "from_the_added_atom_angstrom": 4.3, "bonds": "Si at 1.62, Si at 1.67 Å"}, {"atom": "N17", "spin": 0.24, "from_the_added_atom_angstrom": 2.0, "bonds": "Si at 1.68, Si at 1.70, Sc at 2.03 Å"}], "unpaired_electrons_tried_in_either_method": [1], "starts": {"HSE06": 3, "r²SCAN": 9}, "largest_force_ev_per_angstrom": 0.017, "relaxed_positions_of_atoms_that_moved_over_0.15_angstrom": {"N2": [6.67, 0.18, 9.39], "N6": [6.1, 0.55, 6.94], "N17": [7.35, 2.71, 8.47], "N29": [8.84, 10.15, 8.07], "N40": [5.74, 2.53, 10.55], "N47": [-0.2, 8.64, 8.96], "N58": [8.14, 1.26, 5.29], "Si87": [7.07, 1.75, 9.82], "Sc112": [8.21, 1.21, 7.39]}}, {"charge": "−1", "unpaired_electrons": 0, "lowest_of_the_charges_tried_at_fermi_levels": "above 0.59 eV", "formation_energy_in_r2scan_ev": 1.31, "correction_included_in_hse06_ev": 0.12, "bonds_of_the_added_Sc": "N at 1.94, N at 2.00, N at 2.11, N at 2.15, N at 2.27, N at 2.71 Å", "unpaired_electrons_tried_in_either_method": [0], "starts": {"HSE06": 1, "r²SCAN": 7}, "largest_force_ev_per_angstrom": 0.008, "relaxed_positions_of_atoms_that_moved_over_0.15_angstrom": {"N2": [6.66, 0.16, 9.39], "N6": [6.05, 0.51, 6.91], "N17": [7.34, 2.69, 8.47], "N29": [8.84, 10.17, 8.07], "N34": [7.35, 5.42, 8.53], "N40": [5.74, 2.5, 10.56], "N47": [-0.21, 8.65, 8.96], "N58": [8.13, 1.26, 5.28], "Si87": [7.07, 1.75, 9.8], "Si90": [7.0, 4.12, 7.6], "Sc112": [8.15, 1.22, 7.39]}}]}